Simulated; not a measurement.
{"formula": "Ba2BiPdO6", "space_group": "C2/m", "property": "refractive index and optical absorption", "method": {"name": "r²SCAN by independent particles, moved to HSE06's gap, without excitons, local fields, phonons or spin–orbit coupling", "program": "dft", "known_error": "We have no test on magnets, and in our tests on 54 other crystals with direct gaps over 1.2 eV, it missed the refractive index measured below the gap by 3% on average."}, "notes": ["Spin–orbit coupling, which is left out, may change the gap and this spectrum.", "The onsets share the error of HSE06's gap. In our one test on a magnet of a 4d or 5d metal HSE06's gap was about 2 eV wider than the measured one, and in 44 magnetic insulators of 3d metals it missed by 0.7 eV on average.", "The remaining notes are on the crystal's structure and ground state.", "r²SCAN can choose the wrong magnetic order, or give one to a crystal that really has none."], "caution": "Some of these results are doubtful; see the notes after them.", "structure": {"cell": {"a": 11.638, "b": 5.665, "c": 5.243, "beta": 110.73}, "sites": [["Ba", "4i", 0.2689, 0, 0.7883], ["Bi", "2a", 0, 0, 0], ["Pd", "2d", 0, 0.5, 0.5], ["O", "4i", 0.1807, 0, 0.2524], ["O", "8j", 0.0668, 0.26, 0.7824]], "relaxed_in": "r²SCAN", "starting_structure": "a calculated one from the Alexandria database"}, "values": {"refractive_index_at_long_wavelengths": 2.46, "electronic_permittivity": 6.03, "refractive_index_at_589_nm": 2.45, "refractive_index_at_589_nm_by_polarisation": {"along b": 2.12, "at 12° from a": 2.14, "at 32° from c": 3.45}, "birefringence_at_long_wavelengths": 0.511, "birefringence_at_589_nm": 1.333, "abbe_number": null, "onset_of_direct_absorption_at_1_per_μm_eV": 1.7, "onset_above_band_gap_eV": 0.17, "onset_of_direct_absorption_at_10_per_μm_eV": 1.91, "direct_absorption_at_589_nm_per_μm": 24, "efficiency_of_an_ideal_solar_cell_0.5_μm_thick_by_direct_absorption_percent": 25.5}, "ground_state": {"method": "r²SCAN", "program": "dft", "energy_above_hull_meV_per_atom": 112, "magnetic_order": "antiferromagnetic"}, "notes_on_the_results": {"notes": ["Every transition is moved up by 1.18 eV, which makes the least direct gap 1.67 eV, as in HSE06. The band gap in HSE06 is 1.53 eV, and without phonons nothing is absorbed between the two.", "The transition across r²SCAN's least direct gap is forbidden or nearly so: its Kane energy 2|p|²/m is under 0.01 eV. No transition at that point up to 3.0 eV higher has a mean Kane energy of 1 eV.", "The polarisations' onsets lie close together: their spread, from where one reaches 1 per μm to where all do, is 0.03 eV.", "Up to 9 eV, the mean ε₂, smoothed by 0.1 eV, has peaks of 6.0 at 2.1 eV, 5.0 at 4.3 eV, 4.8 at 5.5 eV and 4.2 at 8.5 eV.", "Light of 589 nm lies above the direct gap, so the index there is the real part of a complex one, which we haven't tested and which can change fast with the wavelength. The mean index doesn't rise from 656 nm to 486, where it is 3.37 and 2.19, so it has no Abbe number.", "Sunlight (AM1.5G) offers 28.1 mA/cm² above the band gap of 1.53 eV, of which a film 500 nm thick on a mirror, with no reflection at its front, absorbs 22.7 by direct transitions. With only the radiative loss of a perfect absorber with that gap, a film's efficiency would be 25.5%. That is as uncertain as the absorption near the edge.", "The shift exceeds the gap that it corrects, so the strength of the absorption near the edge is uncertain. Where that absorption is strong, the index is uncertain too, even at long wavelengths. In a magnet one shift for all transitions is crude, and those within an ion's own shell, which colour many such crystals, are missing. With Bi, spin–orbit coupling could lower the edge by anything from almost nothing to about 1.2 eV, and no value from this spectrum is corrected for that. If p, d or f levels of Bi form a band edge, spin–orbit coupling mixes them, which can brighten a weak or forbidden transition, though not one that parity forbids.", "HSE06 can hold up moments and open a false gap in a compound of a 4d or 5d metal that is really a metal, as many ruthenates and molybdates are.", "The remaining notes are on the crystal's structure and ground state.", "Without a U, the gap in r²SCAN of a compound with moments on an open d shell can be several times too narrow."]}, "run_times": {"this_property": ["HSE06 single point with band energies (20 atoms, 24 k-points, bands at 4 k-points, spin-polarised): 42 s on 16 vCPUs (AMD EPYC).", "r²SCAN single point with independent-particle optics (20 atoms, 300 k-points, 150-point k-mesh for the optics, 186 bands, k·p interpolation between the k-points, spin-polarised): 2.5 min on 16 vCPUs (AMD EPYC).", "r²SCAN single point with independent-particle optics (20 atoms, 300 k-points, 1 k-point for the optics, 54 empty bands, spin-polarised): 79 s on 16 vCPUs (AMD EPYC).", "Together these used 71 vCPU-minutes."]}}